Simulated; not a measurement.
{"formula": "K2SiF6", "space_group": "Fm-3m", "property": "elastic stiffness", "method": {"name": "r²SCAN, from the stresses under strains of about 1% with the atoms relaxed, at 0 K", "program": "dft", "known_error": "In our tests of r²SCAN on semiconductors and insulators without moments, the bulk modulus was typically 6% from the measured one (167 crystals), and the shear modulus 4%, mostly too high (57)."}, "notes": ["The constants are the independent ones, in Voigt's notation.", "The first three moduli are a polycrystal's, as Hill's means of Reuss's and Voigt's bounds, and they give the sound speeds and the Debye temperature. The hydrostatic bulk modulus is a single crystal's, in the limit of zero pressure. The minimum conductivity is Cahill's estimate of what vibrations alone would carry in the same solid fully disordered, at high temperature, and isn't the crystal's.", "An elastically stable crystal can still have unstable vibrations.", "The remaining notes are on the crystal's structure and ground state.", "The gap of a halide in r²SCAN is typically 25 to 35% too narrow, by our tests."], "structure": {"cell": {"a": 8.041}, "sites": [["K", "8c", 0.25, 0.25, 0.25], ["Si", "4a", 0, 0, 0], ["F", "24e", 0.2109, 0, 0]], "relaxed_in": "r²SCAN", "starting_structure": "a measured one from the Crystallography Open Database"}, "values": {"bulk_modulus_GPa": 24.6, "shear_modulus_GPa": 11.8, "young_modulus_GPa": 30.5, "poisson_ratio": 0.29, "elastically_stable": true, "elastic_constants_GPa": {"C11": 39.0, "C12": 17.5, "C44": 12.5}, "density_g_per_cm3": 2.81, "hydrostatic_bulk_modulus_GPa": 24.6, "bulk_modulus_bounds_GPa": [24.6, 24.6], "shear_modulus_bounds_GPa": [11.8, 11.8], "universal_anisotropy_index": 0.01, "bulk_over_shear_modulus": 2.09, "young_moduli_along_x_y_z_GPa": [28.2, 28.2, 28.2], "linear_compressibilities_along_x_y_z_per_TPa": [13.5, 13.5, 13.5], "longitudinal_sound_speed_km_per_s": 3.79, "transverse_sound_speed_km_per_s": 2.05, "mean_sound_speed_km_per_s": 2.28, "debye_temperature_K": 279, "minimum_lattice_thermal_conductivity_W_per_m_K": 0.74}, "measured": ["Measured: density 2.67 g/cm³ (hieratite, cubic, specific gravity of mineral).", "Measured: density 2.665 g/cm³ (cubic, 290 K).", "Measured: density 2.666 g/cm³ (cubic, 290 K)."], "ground_state": {"method": "r²SCAN", "program": "dft", "energy_above_hull_meV_per_atom": 0, "magnetic_order": "none"}, "run_times": {"this_property": ["r²SCAN relaxation in a fixed cell for the elastic constants, 3 runs (9 atoms, 5×5×5 k-mesh): from 4 s (2 steps) to 9 s (4 steps) on 4 vCPUs, summing to 19 s."]}}